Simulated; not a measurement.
{"formula": "Hf4SnSi", "space_group": "P4/mcc", "property": "relaxed structure and formation energy", "method": {"name": "r²SCAN", "program": "dft", "known_error": "On alloys and other crystals with few anions or none in our tests, it missed measured formation enthalpies by 0.05 eV per atom and volumes by 1.5% on average. Its competing phases and elements may have used any of our builds. Put on one zero, their energies agreed within 0.13 meV per atom in nine of ten, but about one magnetic run in fifty ended in another state."}, "notes": ["A learned potential took the relaxation's first steps, and DFT finished it. No distortion of lower symmetry was looked for, except any that an order of spins or orbitals brings, so the crystal may be unstable against one.", "The values with spin–orbit coupling rest on a further run, with no atom moved. All the others leave it out.", "The hull is built from a list of measured and predicted phases of these elements, in the same method. Most of those were relaxed by a learned potential and then loosely by DFT, which in a few left the potential's cell as it was.", "In our tests the cohesive energies of 22 transition metals missed by 0.4 eV per atom on average, and a compound carries its elements' errors in proportion.", "The states at the Fermi level are averaged over about 0.1 eV.", "The formation energy is relative to hcp Hf, grey Sn and diamond Si.", "Our list of phases has no other structure of this formula, so none was compared.", "r²SCAN puts grey tin, the reference for Sn, about 0.1 eV per atom too far below white tin, the metal (against the real difference in Mehl et al., arXiv:2010.07168). So a metal's formation energy can be about 0.1 eV too high for each Sn atom, as our fit to measured intermetallics also finds, with a wide scatter. That changes its energy above the hull only where elemental Sn is a competing phase."], "values": {"formation_energy_eV_per_atom": -0.55, "energy_above_hull_meV_per_atom": 61, "cohesive_energy_eV_per_atom": 6.11, "band_gap_eV": 0.0, "states_at_fermi_level_per_eV_per_atom": 0.37, "unenhanced_sommerfeld_coefficient_mJ_per_K2_per_mol_of_atoms": 0.86, "density_g_per_cm3": 11.73, "volume_Å3_per_atom": 20.3, "magnetic_order": "none", "formation_energy_with_spin_orbit_eV_per_atom": -0.551, "band_gap_with_spin_orbit_eV": 0.0, "states_at_fermi_level_with_spin_orbit_per_eV_per_atom": 0.37, "dimensions_of_bonding": 3, "is_polar": false, "nearest_neighbours_Å": {"Si–Si": 2.71, "Sn–Sn": 2.71, "Hf–Si": 2.78}, "neighbours": {"Hf": "2 Si at 2.78 Å, 11 Hf at 2.93 to 3.75 Å and 2 Sn at 2.98 Å", "Sn": "2 Sn at 2.71 Å (180° apart) and 8 Hf at 2.98 Å", "Si": "2 Si at 2.71 Å and 8 Hf at 2.78 Å"}, "lowest_mixture_of_other_formulas": [{"formula": "Hf6Sn2Si", "space_group": "P-62m", "share_of_atoms": 0.75, "formation_energy_eV_per_atom": -0.551, "structure_is_by_analogy": true}, {"formula": "Hf2Si", "space_group": "I4/mcm", "share_of_atoms": 0.25, "formation_energy_eV_per_atom": -0.789, "structure_is_from": "the Materials Project"}], "energy_above_that_mixture_meV_per_atom": 61}, "structure": {"cell": {"a": 6.71, "c": 5.411}, "sites": [["Hf", "8m", 0.1665, 0.3589, 0], ["Sn", "2a", 0, 0, 0.25], ["Si", "2c", 0.5, 0.5, 0.25]], "relaxed_in": "r²SCAN", "before_relaxation": {"source": "a calculated one from the Alexandria database", "space_group": "P4/mcc", "cell": {"a": 6.716, "c": 5.454}, "sites": [["Hf", "8m", 0.1677, 0.3598, 0], ["Sn", "2a", 0, 0, 0.25], ["Si", "2c", 0.5, 0.5, 0.25]]}}, "notes_on_the_results": {"notes": ["No lower state came from starting with parallel spins."]}, "run_times": {"relaxation_and_ground_state": ["The learned potential PET-MAD, first guess at the structure, which DFT may not use (12 atoms): 14 s on 4 vCPUs (AMD EPYC).", "r²SCAN single point, 5 runs (12 atoms): from 23 s (128 k-points, light settings) to 50 s (360 k-points) on 4 vCPUs (Intel Xeon), summing to 2.7 min.", "r²SCAN relaxation (12 atoms, 160 k-points, 6 steps): 24 s on 16 vCPUs (Intel Xeon).", "r²SCAN single point with band energies (12 atoms, 180 k-points, bands at 106 k-points): 23 s on 16 vCPUs (Intel Xeon).", "r²SCAN single point with density of states (12 atoms, 108 k-points, 864-point k-mesh for the density of states): 17 s on 16 vCPUs (Intel Xeon).", "r²SCAN+SOC single point with density of states (12 atoms, 108 k-points, 864-point k-mesh for the density of states): 58 s on 16 vCPUs (Intel Xeon).", "Together these used 44 vCPU-minutes."]}}